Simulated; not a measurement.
{"material": "amorphous Ca₃₂Nb₂₇Ti₂₁Au₂₀", "family": "amorphous metals", "design": {"base": "Ca", "second": "Nb", "second_percent": 27, "third": "Au", "third_percent": 20, "fourth": "Ti", "fourth_percent": 21}, "nominal_atomic_percent": {"Au": 20.0, "Ca": 32.0, "Nb": 27.0, "Ti": 21.0}, "method": "One cell of this glass, which learned potentials quenched from the melt and DFT then relaxed. One cell's values scatter about the glass's. So fast a quench leaves more disorder than a real glass has, and the composition may really crystallise or unmix. VASP then calculated the cells in r²SCAN at one k-point, without spin. A cell counts as relaxed if no force is over 0.15 eV/Å. For the moduli, our DFT code relaxed the atoms of this cell further, to a tolerance of 0.01 eV/Å, in r²SCAN at one k-point, at VASP's volume and with spin treated as in VASP. No atom moved by more than 0.05 Å. Our DFT code then relaxed the atoms again under each of six strains, at ±1%. A cell gives no moduli if an atom then moves by over 0.15 Å. One k-point is coarse for a metal, so a finer mesh could move the moduli either way. The moduli are Voigt's averages, an upper bound. Neighbours are counted within the mean of their solid-angle shells, and their means are over the atoms. The mean bond length averages each kind of bond's median. The formation energy is from the elements' crystals and molecules, whose runs had their own cutoff and k-meshes, with no correction.", "check_against_measurements": {"summary": "Against measurements on amorphous metals, this method's mean error, and its root-mean-square error in a change, were: density 3% high and 9% (31 cases); Young's modulus 9% low and 17% (58 cases, and 2 with no value). Over amorphous materials of all sorts, they were 1% high and 2% for 50 bond lengths, and 1% high and 13% for 53 coordination numbers. No formation energy or thermal conductivity was compared. Magnetisations were compared almost only for alloys rich in Fe, Co and Ni. The spins start parallel, so a dilute alloy can keep a moment here and really be no ferromagnet, as Co₄₅Y₅₅ did, with 0.12 T. Moduli for which DFT relaxed the atoms under strain, as here, weren't compared with measurements. In those that were, a learned potential proposed how the atoms shift, which relaxes them less fully, and so gives stiffer values. So this record's method is probably further below measured moduli, on average, than that comparison shows.", "properties": {"density": {"bar": "missed, with an error in a change of 9%, against a bar of 5.5% and 80% for predicting no change", "least_change_taken_as_resolved": "10%"}, "Young's modulus": {"bar": "unchecked", "least_change_taken_as_resolved": "22%"}}}, "caution": "Some of these results are doubtful; see the notes after them.", "atoms_in_the_cell": {"Au": 20, "Ca": 32, "Nb": 28, "Ti": 21}, "density_g_per_cm3": 6.071, "youngs_modulus_gpa": 34.508, "mean_coordination": 11.802, "mean_bond_length_angstrom": 3.194, "formation_energy_ev_per_atom": -0.09, "bulk_modulus_gpa": 49.229, "shear_modulus_gpa": 12.474, "failures": [], "structure_from_the_learned_potential": {"cubic_cell_side_angstrom": 13.535, "positions_angstrom": {"Au": [[10.422, 8.921, 0.502], [13.021, 3.753, 1.747], [5.976, 0.668, 8.382], [10.895, 8.257, 9.008], [6.456, 6.95, 13.379], [4.397, 0.836, 13.309], [1.227, 2.454, 5.686], [3.442, 5.465, 1.512], [2.555, 9.431, 3.299], [3.038, 9.282, 8.772], [10.888, 1.724, 2.385], [1.001, 13.479, 7.399], [13.288, 11.934, 12.669], [5.392, 11.342, 1.228], [3.864, 4.742, 8.928], [7.641, 10.798, 10.478], [8.357, 2.725, 1.618], [10.666, 2.159, 9.865], [11.027, 6.061, 0.19], [6.795, 4.978, 11.204]], "Ca": [[2.488, 11.894, 1.194], [0.136, 0.944, 3.11], [12.625, 13.176, 9.738], [7.681, 9.932, 13.364], [1.869, 0.357, 11.834], [5.166, 11.956, 11.649], [10.534, 10.759, 11.379], [3.708, 5.702, 11.935], [3.659, 1.001, 6.047], [4.792, 0.502, 2.757], [13.072, 9.961, 1.575], [7.359, 0.227, 0.349], [2.342, 2.825, 0.933], [1.414, 6.63, 9.158], [5.099, 2.405, 10.647], [4.043, 8.556, 0.834], [8.421, 0.262, 10.422], [10.499, 12.288, 2.019], [11.528, 4.995, 9.378], [5.862, 3.774, 0.534], [12.32, 7.872, 11.744], [8.899, 7.17, 11.355], [5.579, 8.384, 10.2], [13.22, 4.181, 12.327], [0.737, 6.631, 1.308], [0.032, 9.908, 7.92], [1.802, 9.985, 11.441], [11.774, 1.018, 13.096], [3.422, 12.216, 8.473], [1.582, 2.738, 8.846], [1.381, 11.753, 4.915], [9.295, 3.77, 12.512]], "Nb": [[0.209, 8.56, 4.528], [8.206, 0.648, 3.561], [8.094, 7.055, 4.394], [4.111, 7.073, 7.141], [6.908, 7.511, 6.972], [6.341, 12.812, 5.614], [1.452, 4.429, 3.814], [11.05, 7.711, 3.326], [7.567, 11.95, 7.853], [6.713, 8.973, 2.627], [7.579, 9.959, 5.491], [3.997, 3.823, 3.863], [12.024, 12.441, 6.514], [9.822, 8.533, 6.008], [12.071, 3.241, 4.505], [10.299, 3.084, 7.065], [5.777, 6.447, 2.667], [4.813, 10.957, 4.503], [9.224, 3.027, 4.41], [9.216, 12.145, 5.345], [10.33, 5.491, 5.348], [1.214, 6.697, 5.995], [12.995, 4.604, 6.523], [12.776, 5.889, 3.958], [10.236, 10.822, 7.658], [6.345, 2.56, 4.67], [9.283, 9.543, 3.11], [5.451, 10.07, 7.136]], "Ti": [[5.307, 8.267, 4.83], [5.627, 3.144, 7.318], [9.242, 6.317, 7.825], [10.438, 4.77, 2.456], [2.926, 4.584, 6.346], [11.558, 10.349, 4.825], [7.541, 4.65, 3.259], [8.621, 6.981, 1.573], [7.232, 11.682, 3.163], [10.693, 0.813, 5.054], [8.328, 9.219, 8.436], [7.976, 1.391, 6.507], [5.549, 5.466, 5.386], [3.18, 6.656, 4.203], [10.113, 0.239, 7.741], [7.866, 4.368, 6.468], [6.447, 5.453, 8.609], [2.852, 9.121, 6.084], [8.148, 3.34, 8.973], [12.535, 1.665, 6.954], [12.065, 7.321, 6.567]]}}, "structure_relaxed_by_dft": {"cubic_cell_side_angstrom": 13.416, "positions_angstrom": {"Au": [[10.356, 8.906, 0.584], [12.896, 3.757, 1.664], [5.701, 0.57, 8.345], [10.744, 8.191, 8.931], [6.411, 6.84, 13.247], [4.336, 0.754, 13.184], [1.235, 2.468, 5.526], [3.47, 5.408, 1.445], [2.614, 9.44, 3.186], [2.899, 9.075, 8.711], [10.739, 1.646, 2.312], [0.965, 13.318, 7.499], [13.19, 11.867, 12.599], [5.317, 11.257, 1.105], [3.81, 4.619, 8.85], [7.649, 10.78, 10.479], [8.26, 2.65, 1.581], [10.68, 2.287, 9.968], [11.047, 6.099, 0.29], [6.807, 4.856, 11.106]], "Ca": [[2.444, 11.842, 1.065], [0.162, 1.019, 2.942], [12.429, 13.143, 9.704], [7.6, 9.784, 13.277], [1.851, 0.394, 11.611], [5.164, 11.902, 11.409], [10.461, 10.76, 11.394], [3.727, 5.586, 11.776], [3.589, 0.985, 6.057], [4.704, 0.467, 2.756], [13.086, 9.788, 1.56], [7.341, 0.115, 0.313], [2.345, 2.803, 0.795], [1.433, 6.511, 9.265], [5.051, 2.344, 10.555], [3.995, 8.473, 0.733], [8.397, 0.366, 10.314], [10.541, 12.075, 2.037], [11.54, 5.041, 9.183], [5.834, 3.677, 0.468], [12.201, 7.853, 11.632], [8.816, 7.122, 11.209], [5.495, 8.354, 10.179], [13.031, 4.104, 12.127], [0.81, 6.52, 1.05], [0.007, 9.767, 7.986], [1.787, 9.908, 11.366], [11.678, 1.027, 13.006], [3.314, 12.001, 8.401], [1.456, 2.744, 8.738], [1.301, 11.719, 4.839], [9.314, 3.816, 12.471]], "Nb": [[0.38, 8.499, 4.516], [8.183, 0.557, 3.535], [7.972, 7.002, 4.384], [4.105, 6.953, 7.178], [6.791, 7.448, 6.971], [6.281, 12.642, 5.553], [1.457, 4.387, 3.661], [10.948, 7.705, 3.368], [7.426, 11.923, 7.889], [6.532, 8.958, 2.671], [7.38, 9.881, 5.481], [4.027, 3.827, 3.82], [11.936, 12.22, 6.515], [9.589, 8.437, 5.956], [11.832, 3.233, 4.399], [10.234, 3.002, 7.027], [5.748, 6.384, 2.631], [4.673, 10.828, 4.508], [9.096, 2.972, 4.392], [9.095, 11.993, 5.351], [10.33, 5.437, 5.281], [1.259, 6.705, 6.135], [12.972, 4.636, 6.29], [12.786, 6.006, 3.827], [10.076, 10.762, 7.654], [6.347, 2.529, 4.626], [9.076, 9.494, 3.123], [5.363, 9.989, 7.171]], "Ti": [[5.183, 8.152, 4.821], [5.581, 3.099, 7.245], [9.143, 6.262, 7.794], [10.355, 4.744, 2.424], [2.942, 4.524, 6.225], [11.487, 10.136, 4.887], [7.516, 4.626, 3.144], [8.571, 6.926, 1.631], [7.067, 11.562, 3.13], [10.609, 0.668, 4.947], [8.166, 9.217, 8.394], [7.891, 1.318, 6.555], [5.545, 5.382, 5.36], [3.016, 6.591, 4.107], [10.059, 0.26, 7.638], [7.84, 4.31, 6.485], [6.385, 5.417, 8.553], [2.842, 9.094, 6.032], [8.265, 3.42, 8.975], [12.486, 1.537, 6.659], [11.907, 7.424, 6.362]]}}, "notes_on_the_results": {"known_limit": "A later test found that the cells of amorphous Ca₃₂Nb₂₇Ti₂₁Au₂₀ have partly unmixed. On average, Ca is 61% of the atoms in a cell's richer half and 13% in the other, where a random mix would give about 40% and 24%. The means over the cells may therefore depend on their size, and needn't be a uniform film's."}, "run_times": ["tight r²SCAN relaxation in our DFT code, 6 runs (99 to 101 atoms): 71 to 302 s each on 16 vCPUs (AMD EPYC, Intel Xeon).", "r²SCAN relaxations in our DFT code at a strain of each sign, 18 runs (99 to 101 atoms): 103 to 476 s each on 16 vCPUs (AMD EPYC, Intel Xeon)."]}